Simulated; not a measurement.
{"formula": "CoTiO3", "space_group": "R-3", "property": "Bader charges", "method": {"name": "r²SCAN+U (U = 2.3 eV on Co and 1.4 eV on Ti), with Bader's analysis of the density", "program": "our DFT code", "known_error": "In our tests on over 100 crystals, our DFT code's and VASP's mean charges of an element differed by 0.01 e in the median, and by about 0.3 e at most, in perchlorates, where our DFT code's match a calculation with all the electrons."}, "notes": ["A Bader charge is not an oxidation state: in a salt it's usually smaller, and in an alloy it also counts how the atoms share the space.", "Our own script averages the atoms' charges, and gives any maximum of the density on a bond between two like atoms of a non-metal or metalloid to those atoms.", "The remaining notes are on the crystal's structure and ground state.", "In our tests on oxides, the gap in r²SCAN with a U missed measured ones by 0.5 eV on average, and was about as often too wide as too narrow.", "r²SCAN+U can choose the wrong magnetic order, or give one to a crystal that really has none."], "structure": {"cell": {"a": 5.08, "c": 13.897}, "sites": [["Co", "6c", 0, 0, 0.1432], ["Ti", "6c", 0, 0, 0.3546], ["O", "18f", 0.0183, 0.3719, 0.9208]], "relaxed_in": "r²SCAN+U (U = 2.3 eV on Co and 1.4 eV on Ti)", "starting_structure": "a measured one from the Crystallography Open Database"}, "values": {"mean_charges_e": {"Co": 1.44, "Ti": 2.35, "O": -1.26}, "mean_basin_volumes_Å3": {"Co": 9.2, "Ti": 6.9, "O": 11.9}}, "ground_state": {"method": "r²SCAN+U", "program": "our DFT code", "energy_above_hull_meV_per_atom": 0, "magnetic_order": "antiferromagnetic"}, "run_times": {"this_property": ["Our DFT code, r²SCAN+U single point with Bader charges (20 atoms, 256 k-points, spin-polarised): 10 s on 16 vCPUs (AMD EPYC)."]}}